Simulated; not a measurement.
{"formula": "Y4GeTe4", "space_group": "C2/m", "property": "point defect", "of": {"defect": "Mg on Y's site", "site": ["Y", "4i", 0.4102, 0, 0.0944]}, "method": {"name": "HSE06 supercell at one k-point, with the atoms held where r²SCAN+rVV10 left them after a search in PBEsol, and corrected for its size", "program": "VASP 6.6.1, with our DFT code for the band gap and the permittivities, and pydefect 0.10.1 for the correction", "known_error": "Only two deep acceptors' levels were checked, which were 0.06 and 0.13 eV deeper than measured; those tests had no host whose gap r²SCAN closes."}, "notes": ["Only the nearest neighbours are listed, so longer bonds may be left out."], "caution": "Some of these results are doubtful; see the notes after them.", "structure": {"cell": {"a": 14.326, "b": 4.29, "c": 10.53, "beta": 120.02}, "sites": [["Y", "4i", 0.1922, 0, 0.2917], ["Y", "4i", 0.4102, 0, 0.0944], ["Ge", "2a", 0, 0, 0], ["Te", "4i", 0.1945, 0, 0.7979], ["Te", "4i", 0.3987, 0, 0.5952]], "relaxed_in": "r²SCAN+rVV10", "starting_structure": "a guess, made by putting other elements into another crystal's structure, and relaxing or resizing it with learned potentials"}, "values": {"host_band_gap_eV": 0.17, "stable_charges": [0, -1], "further_charges_may_be_stable": true, "transition_levels": [{"charges": "0/-1", "above_valence_band_eV": null, "below_conduction_band_eV": null}]}, "ground_state": {"method": "r²SCAN+rVV10", "program": "our DFT code", "energy_above_hull_meV_per_atom": 0, "magnetic_order": "none"}, "notes_on_the_results": {"notes": ["Charges from +1 to −1 were calculated, in a supercell of 54 atoms whose images lie 11.3 Å apart. There, at one mean-value k-point, away from Γ, VASP relaxed nine defect structures with PBEsol, and then, with r²SCAN+rVV10, the best at each charge that the defect held. A relaxation stops, often at its first step in the second functional, once it is predicted to gain under 4 meV more in the first or 8 meV in the second, and that gain is counted. One that runs out of steps may have up to 50 meV left. The size correction (after Kumagai and Oba) uses a static permittivity of 17 to 24 by axis, from our DFT code's perturbation theory with r²SCAN. That functional gives this crystal next to no gap, so the permittivity is a rough one, from a coarse k-mesh that avoids the points of high symmetry. Of two sites it is on the one that is lowest at a charge of −1, by 0.02 eV in PBEsol. Its other charges were started only there, and on another site its levels may differ.", "VASP then ran HSE06 on two of the defect's structures and on the perfect cell, with the atoms held. Those are the states that were stable in r²SCAN or might become so, and the hybrid hasn't tested any other charge. The valence-band top is the perfect cell's highest level, moved by r²SCAN's step from its k-point to the true top, and the gap of 0.2 eV is HSE06's by our DFT code. Spin–orbit coupling is left out, and may narrow that gap by up to a few tenths of an eV.", "As the Fermi level rises through the gap, the defect's charge goes from 0 to −1. (0/−1) isn't settled: at a charge of 0, not every starting structure settled in the search for a distortion that traps its hole. It isn't known whether the defect can turn positive.", "Counting from the valence-band top, the study from r²SCAN+rVV10's energies, in the same gap, has (0/−1) not settled.", "At a charge of −1, it has 2 Ge at 2.78 Å and 4 Te at 3.01 to 3.36 Å, where Y had 2 Ge at 2.92 Å and 4 Te at 3.04 to 3.14 Å, and lies 0.3 Å off the site.", "These further numbers aren't settled. By HSE06's own states, at 0 and −1, (0/−1) lies 0.16 eV inside the valence band. The energy of so spread a hole depends on the cell. At its one k-point, the perfect crystal's highest filled level lies 0.43 eV below the valence-band top, and the hole gains up to 0.08 eV by exchange with itself.", "In r²SCAN+rVV10 the crystal's bands meet or nearly do, so its step to the valence-band top is rough.", "The remaining notes are on the crystal's structure and ground state.", "The ground state's bands, in r²SCAN+rVV10, touch or overlap only slightly, and that functional can close a real gap."]}, "run_times": {"this_property": ["Our DFT code, r²SCAN single point (9 atoms, 36 k-points): 16 s on 4 vCPUs (Intel Xeon).", "Our DFT code, r²SCAN single point (9 atoms, 300 k-points): 16 s on 16 vCPUs (Intel Xeon).", "Our DFT code, r²SCAN single point with band energies, 2 runs (9 atoms, 180 k-points): 9 s (bands at 27 k-points) and 21 s (bands at 233 k-points) on 16 vCPUs.", "Our DFT code, r²SCAN single point with band energies (9 atoms, 81 k-points, bands at 4 k-points): 22 s on 4 vCPUs (Intel Xeon).", "Our DFT code, HSE06 single point with band energies, 2 runs (9 atoms, 81 k-points, bands at 5 k-points): 3.5 to 4.8 min each on 16 vCPUs.", "Our DFT code, r²SCAN DFPT permittivity and Born charges with their ground state (9 atoms, 30 k-points): 2.5 min on 16 vCPUs (Intel Xeon).", "Our DFT code, r²SCAN DFPT Γ-point phonons with their ground state (9 atoms, 30 k-points): 4.7 min on 16 vCPUs (AMD EPYC).", "pydefect, finite-size charge corrections, 9 runs: 2 to 4 s each on 4 vCPUs, summing to 23 s.", "Its runs, timed or not, include those on the perfect crystal, and the semilocal search for the defect's structures."]}}